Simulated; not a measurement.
{"formula": "YMn3Al4O12", "space_group": "Im-3", "property": "Raman spectrum", "method": {"name": "harmonic modes at Γ, from force constants by displacements in r²SCAN+U, and Raman tensors by perturbation theory in PBEsol, with Placzek's formula for a powder's areas at 532 nm and 300 K, off resonance", "program": "The DFT code, with our own scripts for the modes, their symmetries and their areas", "known_error": "In our tests on 11 magnets with a gap, ten of them with a U, half of 62 measured Raman lines were met within 1.2%, and nine in ten within 3.8%."}, "notes": ["Strongest means of largest area. Widths aren't calculated, and a narrow line may stand taller.", "At third order the DFT code takes a magnet only in a GGA without a U, whose gap is usually far too narrow, and the response may then be several times too large. So the lines' areas, the permittivity and any longitudinal frequency are unsettled, and nothing that rests on them counts as a value.", "Only a few kinds of bond are examined in naming a mode's motion, so it may also stretch others.", "Scattering by magnons is left out.", "The remaining notes are on the crystal's structure and ground state.", "In our tests on oxides, the gap in r²SCAN with a U missed measured ones by 0.5 eV on average, and was about as often too wide as too narrow.", "r²SCAN+U can choose the wrong magnetic order, or give one to a crystal that really has none."], "caution": "Some of these results are doubtful; see the notes after them.", "structure": {"cell": {"a": 7.174}, "sites": [["Y", "2a", 0, 0, 0], ["Mn", "6b", 0, 0.5, 0.5], ["Al", "8c", 0.25, 0.25, 0.25], ["O", "24g", 0, 0.181, 0.3021]], "relaxed_in": "r²SCAN+U (U = 1.7 eV on Mn)", "starting_structure": "a calculated one from the Open Quantum Materials Database"}, "values": {"lines_allowed_by_symmetry": 8, "strongest_line_cm-1": null, "strongest_line_percent_of_area": null, "strongest_line_efficiency_1e-9_per_cm_per_sr": null, "total_efficiency_1e-9_per_cm_per_sr": null, "lines": [{"frequency_cm-1": 291, "symmetry": "Tg", "area_percent_of_strongest": null, "kinetic_energy_and_motion": "O 100%"}, {"frequency_cm-1": 344, "symmetry": "Eg", "area_percent_of_strongest": null, "kinetic_energy_and_motion": "O 100%"}, {"frequency_cm-1": 492, "symmetry": "Tg", "area_percent_of_strongest": null, "kinetic_energy_and_motion": "O 100%; stretches Al–O"}, {"frequency_cm-1": 511, "symmetry": "Tg", "area_percent_of_strongest": null, "kinetic_energy_and_motion": "O 100%; stretches Mn–O"}, {"frequency_cm-1": 513, "symmetry": "Ag", "area_percent_of_strongest": null, "kinetic_energy_and_motion": "O 100%"}, {"frequency_cm-1": 587, "symmetry": "Ag", "area_percent_of_strongest": null, "kinetic_energy_and_motion": "O 100%; stretches Mn–O"}, {"frequency_cm-1": 668, "symmetry": "Eg", "area_percent_of_strongest": null, "kinetic_energy_and_motion": "O 100%; stretches Mn–O"}, {"frequency_cm-1": 700, "symmetry": "Tg", "area_percent_of_strongest": null, "kinetic_energy_and_motion": "O 100%; stretches Al–O"}], "optical_modes_by_where_symmetry_allows_them": {"Raman": "2Ag + 2Eg + 4Tg", "infrared": "11Tu", "neither Raman nor infrared": "2Au + 2Eu"}, "mean_electronic_permittivity_in_PBEsol": null}, "ground_state": {"method": "r²SCAN+U", "program": "dft", "energy_above_hull_meV_per_atom": 3, "magnetic_order": "antiferromagnetic"}, "notes_on_the_results": {"notes": ["Those differ slightly, which adds to the error of any difference between the runs, and can by itself fail a check.", "By the unsettled areas, the line of largest area, at 344 cm⁻¹ and of symmetry Eg, has an efficiency of 335 × 10⁻⁹ per cm and steradian, and 36% of the area of all the lines. Together, they have 920 × 10⁻⁹ per cm and steradian.", "The line at 587 cm⁻¹ is 89% as strong as the strongest, so a small error could make them change places.", "With a least direct gap of only 2.28 eV in PBEsol, the Raman strengths are rough, and in our test a gap of 1.2 eV gave ZnO the wrong strongest line. They grow fast as a gap narrows, so any error in the gap shows in them, and a laser of 2.33 eV that is near the real gap, or above it, gives other strengths, by resonance.", "A separate calculation of its harmonic spectrum, by frozen waves, found no imaginary mode at its own wavevectors."]}, "run_times": {"this_property": ["r²SCAN+U finite-difference Γ-point phonons with their ground state (40 atoms, 54 k-points, spin-polarised): 9.1 min on 16 vCPUs (AMD EPYC).", "PBEsol single point (40 atoms, 32 k-points, spin-polarised): 9 s on 4 vCPUs (AMD EPYC).", "PBEsol DFPT Raman tensors and χ⁽²⁾ with their ground state (40 atoms, 4×4×4 k-mesh, 4×4×4 k-mesh for the field's response in a reduced basis, spin-polarised): 19 min on 16 vCPUs (AMD EPYC).", "PBEsol single point (40 atoms, 32 k-points, spin-polarised): 27 s on 4 vCPUs (AMD EPYC).", "PBEsol single point (40 atoms, 108 k-points, spin-polarised): 21 s on 16 vCPUs (AMD EPYC).", "PBEsol single point with band energies, 2 runs (40 atoms, 108 k-points, spin-polarised): 21 s (bands at 6 k-points) and 30 s (bands at 15 k-points) on 16 vCPUs (AMD EPYC).", "Together these used 7.8 vCPU-hours."]}}